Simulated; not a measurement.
{"formula": "Ba2PuO2(AsO4)2", "space_group": "C2/m", "property": "relaxed structure and formation energy", "method": {"name": "r²SCAN", "program": "dft", "known_error": "On compounds of Pa to Cm in our tests, with or without rVV10, it missed over 50 measured formation enthalpies by 0.07 to 0.08 eV per atom and 147 volumes by 2.2% on average."}, "notes": ["A learned potential took the relaxation's first steps, and DFT finished it. No distortion of lower symmetry was looked for, except any that an order of spins or orbitals brings, so the crystal may be unstable against one.", "The values with spin–orbit coupling rest on a further run, with no atom moved and the spins started along c. All the others leave it out. With Pa to Cm we haven't tested the coupling's effect on the formation energy against measurement, and it can differ much between functionals and between programs.", "The hull is built from a list of measured and predicted phases of these elements, in the same method. Most of those were relaxed by a learned potential and then loosely by DFT, which in a few left the potential's cell as it was.", "In our tests the cohesive energies of Th to Cm missed by up to 1 eV per atom.", "The density takes Pu's mass number as 244.", "A label such as O1 counts that element's sites, in the structure's order.", "Our list of phases has no other structure of this formula, so none was compared.", "A partly filled 5f shell has several states in r²SCAN, and a calculation can end in one that is up to 0.1 eV per atom above the lowest, with another gap and another ranking of the magnetic orders.", "The moments on plutonium are the spins alone, without the orbital moment, which opposes the spin and is usually as large or larger. The real moments on plutonium, and their order, may be quite different, or they may vanish.", "Plutonium has no stable isotope, so this crystal is radioactive.", "With spin–orbit coupling a gap in r²SCAN is usually too narrow, so it needn't be nearer the real one than the gap without.", "r²SCAN can choose the wrong magnetic order, or give one to a crystal that really has none."], "caution": "Some of these results are doubtful; see the notes after them.", "structure": {"cell": {"a": 12.698, "b": 5.694, "c": 7.124, "beta": 103.98}, "sites": [["Ba", "4i", 0.3366, 0, 0.2892], ["Pu", "2a", 0, 0, 0], ["As", "4i", 0.3502, 0, 0.7757], ["O", "4i", 0.0103, 0, 0.7597], ["O", "4i", 0.2296, 0, 0.6168], ["O", "4i", 0.4519, 0, 0.6659], ["O", "8j", 0.1408, 0.2654, 0.0697]], "relaxed_in": "r²SCAN", "before_relaxation": {"source": "a guess, made by putting other elements into another crystal's structure, and relaxing or resizing it with learned potentials", "space_group": "C2/m", "cell": {"a": 12.741, "b": 5.641, "c": 7.155, "beta": 103.34}, "sites": [["Ba", "4i", 0.3363, 0, 0.2889], ["Pu", "2a", 0, 0, 0], ["As", "4i", 0.3512, 0, 0.7743], ["O", "4i", 0.0181, 0, 0.7624], ["O", "4i", 0.2315, 0, 0.6155], ["O", "4i", 0.454, 0, 0.6649], ["O", "8j", 0.1418, 0.262, 0.0722]]}}, "values": {"formation_energy_eV_per_atom": -2.41, "energy_above_hull_meV_per_atom": 0, "cohesive_energy_eV_per_atom": 5.17, "band_gap_eV": 1.7, "gap_is_direct": false, "least_direct_gap_eV": 1.8, "density_g_per_cm3": 5.5, "volume_Å3_per_atom": 16.66, "magnetic_order": "ferromagnetic", "kind_of_order_is_decided_in_this_method": false, "net_moment_μB_per_formula_unit": 2.0, "formation_energy_with_spin_orbit_eV_per_atom": -2.43, "band_gap_with_spin_orbit_eV": 1.5, "dimensions_of_bonding": 3, "is_polar": false, "nearest_neighbours_Å": {"As–O": 1.66, "Pu–O": 1.75, "Ba–O": 2.63}, "neighbours": {"Ba": "9 O at 2.63 to 3.09 Å [2 more O at 3.51 Å]", "Pu": "6 O (2 at 1.75 and 4 at 2.30 Å, the nearest two 180° apart) [PuO₆ octahedron, uneven bonds, angles 82 to 98°]", "As": "4 O (1 at 1.66, 1 at 1.67 and 2 at 1.72 Å) [AsO₄ tetrahedron, angles 102 to 112°]", "O1": "1 Pu at 1.75 Å", "O2": "1 As at 1.67 Å and 3 Ba (1 at 2.97 and 2 at 3.09 Å)", "O3": "1 As at 1.66 Å and 2 Ba at 2.63 and 2.73 Å", "O4": "1 As at 1.72 Å, 1 Pu at 2.30 Å and 2 Ba at 2.96 and 3.01 Å"}, "shortest_distances_of_other_pairs_Å": {"Ba–As": 3.43}, "lowest_mixture_of_other_formulas": [{"formula": "Ba2As2O7", "space_group": "P-1", "share_of_atoms": 0.733, "formation_energy_eV_per_atom": -2.28, "structure_is_from": "the Materials Project"}, {"formula": "PuO2", "space_group": "Fm-3m", "share_of_atoms": 0.2, "formation_energy_eV_per_atom": -3.581, "structure_is_from": "the Materials Project"}, {"formula": "O2", "space_group": "C2/m", "share_of_atoms": 0.067, "formation_energy_eV_per_atom": -0.028, "structure_is_from": "the Materials Project"}], "energy_above_that_mixture_meV_per_atom": -21}, "notes_on_the_results": {"notes": ["The lowest orders that were compared lie within 1 meV per magnetic atom of each other, so in this method the crystal would order only below about 10 K, if at all, unless other pairs of spins couple more strongly.", "Through its 9 O, Ba shares edges with 5 Ba, 1 Pu and 4 As, and corners with 2 Ba, 2 Pu and 1 As. Through its 6 O, Pu shares edges with 2 Ba, and corners with 4 Ba and 4 As. Through its 4 O, As shares edges with 4 Ba, and corners with 1 Ba and 2 Pu.", "The formation energy is relative to bcc Ba, distorted δ-Pu (not its usual form, antiferromagnetic in r²SCAN, unlike the real metal), black As (not its usual form) and O₂ molecules.", "The relaxed crystal is itself among the listed phases, one built by analogy with a form of Ba₂UP₂O₁₀.", "The magnetic order is undecided, since the lowest states are too close to rank with confidence.", "The band gap is indirect, from the zone-boundary point k = (1, 0, −0.5) to the zone-boundary point k = (0.5, 0.5, −0.5). Both edges of the gap belong to the majority spin. The least direct gap within one spin lies at the zone-boundary point k = (1, 0, −0.5). r²SCAN puts the filled 5f levels of plutonium too high and the empty ones too low, so the real gap may be much wider than r²SCAN's, as it was by 1.5 to 2 eV in our tests of three dioxides. Here k is in the reciprocal axes of the conventional cell."]}, "run_times": {"relaxation_and_ground_state": ["The learned potential PET-OMat, first guess at the structure, which DFT may not use (15 atoms): 7 s on 4 vCPUs (AMD EPYC).", "r²SCAN single point, 8 runs: from 10 s (15 atoms, 30 k-points, light settings) to 43 s (15 atoms, 48 k-points, spin-polarised) on 4 vCPUs (AMD EPYC), summing to 3.4 min.", "r²SCAN single point, 13 runs (spin-polarised): from 12 s (30 atoms, 16 k-points, light settings) to 91 s (30 atoms, 120 k-points) on 16 vCPUs (AMD EPYC), summing to 7.3 min.", "r²SCAN relaxation (15 atoms, 48 k-points, spin-polarised, 9 steps): 80 s on 16 vCPUs (AMD EPYC).", "r²SCAN single point with band energies, 2 runs (15 atoms, 240 k-points, spin-polarised): 48 s (bands at 32 k-points) and 54 s (bands at 92 k-points) on 16 vCPUs (AMD EPYC).", "r²SCAN single point with band energies (15 atoms, 30 k-points, bands at 13 k-points, spin-polarised): 41 s on 4 vCPUs (AMD EPYC).", "r²SCAN+SOC single point with band energies, 2 runs (15 atoms, 30 k-points): 53 s (bands at 13 k-points) and 6.3 min (with a search for the band edges over many further k-points) on 16 vCPUs (AMD EPYC).", "Together these used 5.0 vCPU-hours."]}}